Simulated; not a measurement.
{"formula": "ZnRuTeO6", "space_group": "P4_2nm", "property": "effective masses", "method": {"name": "r²SCAN without spin–orbit coupling or phonons, as the bare bands' conductivity masses, averaged over each edge's carriers at 300 K", "program": "The DFT code and BoltzTraP2 26.3.1", "known_error": "We have no test on magnets or on bands as narrow as its electrons', whose masses depend strongly on the functional, and whose real carriers often hop as small polarons."}, "notes": ["A carrier's mass is the harmonic mean over directions.", "The distance to the next band is the least at one k-point, among the states within 0.1 eV of the edge.", "Spin–orbit coupling on its heavy atoms can change the masses markedly.", "The moments are held in their order, which a real crystal may have lost at 300 K. Another order, even of nearly the same energy, can halve or double a heavy mass.", "The remaining notes are on the crystal's structure and ground state.", "The magnetic orders were compared without spin–orbit coupling, which is strong on Ru, and can change which is lowest.", "r²SCAN can choose the wrong magnetic order, or give one to a crystal that really has none."], "caution": "Some of these results are doubtful; see the notes after them.", "values": {"electron_mass_mₑ": 3.8, "electron_masses_by_direction_mₑ": {"in the ab plane": 2.7, "along c": 23}, "electron_density_of_states_mass_mₑ": 8.8, "effective_density_of_conduction_states_at_300_K_per_cm3": 6.6e+20, "distance_to_the_next_conduction_band_of_its_spin_eV": 0.0, "hole_mass_mₑ": 2.3, "hole_masses_by_direction_mₑ": {"in the ab plane": 5.6, "along c": 1.1}, "hole_density_of_states_mass_mₑ": 6.9, "effective_density_of_valence_states_at_300_K_per_cm3": 4.5e+20, "distance_to_the_next_valence_band_of_its_spin_eV": 0.22}, "structure": {"cell": {"a": 4.601, "c": 9.289}, "sites": [["Zn", "2a", 0, 0, 0], ["Ru", "2a", 0, 0, 0.3343], ["Te", "2a", 0, 0, 0.6668], ["O", "4c", 0.1886, 0.1886, 0.4999], ["O", "4c", 0.198, 0.198, 0.8246], ["O", "4c", 0.2016, 0.2016, 0.168]], "relaxed_in": "r²SCAN", "starting_structure": "a calculated one from the Alexandria database"}, "ground_state": {"method": "r²SCAN", "program": "dft", "energy_above_hull_meV_per_atom": 0, "magnetic_order": "antiferromagnetic"}, "notes_on_the_results": {"notes": ["The gap of these bands, 0.84 eV, is well under HSE06's, 2.25, so their edges may be other states than the real ones, or have other shapes.", "The magnetic cell is twice as large as the crystal's primitive cell. That folds the bands, so the next band can be the same one, brought from another wavevector.", "The remaining notes are on the crystal's structure and ground state.", "Without a U, the gap in r²SCAN of a compound with moments on an open d shell can be several times too narrow."]}, "run_times": {"this_property": ["r²SCAN single point with band energies, 6 runs (36 atoms, 100 k-points, spin-polarised): from 33 s (bands at 2 k-points) to 4.9 min (bands at 320 k-points) on 16 vCPUs (AMD EPYC), summing to 18 min.", "BoltzTraP2, band interpolation and Boltzmann transport (36 atoms, 14 bands, 364 irreducible k-points): 5 s on 4 vCPUs (AMD EPYC).", "Together these used 4.8 vCPU-hours."]}}